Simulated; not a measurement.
{"formula": "Ti2OF5", "space_group": "P3_221", "property": "a calculation that gave no result", "of": {"calculation": "a fit to the energies of spin orders", "settings": {"transition": "Curie"}}, "method": {"name": "a fit to the energies of spin orders, for the crystal as relaxed in r²SCAN+U (U = 1.4 eV on Ti)", "program": "The DFT code for the ground state"}, "notes": ["The remaining notes are on the crystal's structure and ground state.", "In our tests on five chlorides and bromides, the gap in r²SCAN with a U was up to 1.5 eV too narrow. We have tested no fluoride, whose gap may be several eV too narrow.", "r²SCAN+U can choose the wrong magnetic order, or give one to a crystal that really has none.", "A U can give moments to a compound with one d electron that really has none, as it does the metal SrVO₃, and VO₂, whose ions really pair."], "caution": "Some of these results are doubtful; see the notes after them.", "structure": {"cell": {"a": 5.374, "c": 13.504}, "sites": [["Ti", "6c", 0.0156, 0.3227, 0.0788], ["O", "3a", 0.867, 0, "2/3"], ["F", "3b", 0.7703, 0, "1/6"], ["F", "6c", 0.1223, 0.681, 0.5067], ["F", "6c", 0.2372, 0.6831, 0.0039]], "relaxed_in": "r²SCAN+U (U = 1.4 eV on Ti)", "starting_structure": "a guess, made by putting other elements into another crystal's structure, and relaxing or resizing it with learned potentials"}, "ground_state": {"method": "r²SCAN+U", "program": "dft", "energy_above_hull_meV_per_atom": 21, "magnetic_order": "ferromagnetic", "kind_of_order_is_decided_in_this_method": false}, "notes_on_the_results": {"notes": ["Those differ slightly, which adds to the error of any difference between the runs, and can by itself fail a check.", "The calculation in r²SCAN+U (U = 1.4 eV on Ti) gave no ordering temperature. The couplings were to be fitted to the energies of collinear orders. 14 runs were made, in cells of up to 48 atoms, of which 4 are left out, for moments that changed their sizes or directions. The k-meshes have 36 to 72 points. That leaves too few to fix the couplings, so there are no values. Spins that turn over or change size with their order don't follow a Heisenberg model.", "The remaining notes are on the crystal's structure and ground state.", "The search of magnetic orders also led to another form, with space group C2 and 13.80 Å³ per atom, which is 5 meV per atom lower.", "Another structure of this formula, one built by analogy with a form of V₂OF₅, in space group P2_1, lies 11 meV per atom below the crystal.", "The magnetic order is undecided, since the lowest states are too close to rank with confidence.", "The gap depends on the order: in r²SCAN+U and on the same k-points, another state, with opposed spins and no net moment, has no gap."]}, "run_times": {"this_calculation": ["r²SCAN+U single point, 5 runs (spin-polarised): from 43 s (24 atoms, 72 k-points) to 6.6 min (48 atoms, 36 k-points) on 16 vCPUs (AMD EPYC), summing to 11 min.", "r²SCAN+U single point (48 atoms, 36 k-points, spin-polarised): 19 min on 32 vCPUs (Intel Xeon).", "r²SCAN+U single point, 9 runs (spin-polarised): from 13 s (24 atoms, 72 k-points) to 89 s (48 atoms, 36 k-points) on 16 vCPUs (AMD EPYC), summing to 5.1 min.", "r²SCAN+U single point, with its SCF unconverged (48 atoms, 36 k-points, spin-polarised): 8.9 min on 16 vCPUs (AMD EPYC).", "Together these used 17 vCPU-hours."]}}